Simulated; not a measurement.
{"formula": "Cs3Ru2Cl9", "space_group": "P6_3/mmc", "property": "band gap under pressure", "method": {"name": "r²SCAN+rVV10, from cells of slightly less and more volume with the shape and atoms relaxed, at 0 K", "program": "dft", "known_error": "In our tests of r²SCAN on nine mostly stiff crystals without moments, the gap's dE/d ln V was on average 1.0 eV from the measured one and its dE/dP 7 meV per GPa, though a soft crystal's error per GPa can be many times that."}, "caution": "Some of these results are doubtful; see the notes after them.", "values": {"gap_slope_with_pressure_meV_per_GPa": -21.3, "gap_slope_with_log_volume_eV": 0.36, "least_direct_gap_slope_with_log_volume_eV": 0.33, "hydrostatic_bulk_modulus_GPa": 17.0}, "structure": {"cell": {"a": 7.183, "c": 17.314}, "sites": [["Cs", "2b", 0, 0, 0.25], ["Cs", "4f", "1/3", "2/3", 0.0756], ["Ru", "4f", "1/3", "2/3", 0.6736], ["Cl", "6h", 0.506, 0.012, 0.25], ["Cl", "12k", 0.1799, 0.3598, 0.595]], "relaxed_in": "r²SCAN+rVV10", "starting_structure": "a measured one from the Crystallography Open Database"}, "ground_state": {"method": "r²SCAN+rVV10", "program": "dft", "energy_above_hull_meV_per_atom": 0, "band_gap_eV": 0.65, "magnetic_order": "none"}, "notes_on_the_results": {"notes": ["With 2% less and more volume (steps of 0.02 in ln V), and the shape and atoms relaxed, the pressure changes by +0.36 and −0.32 GPa, which is a bulk modulus of 17.0 GPa. Each 1% of volume changes a by 0.33% and c by 0.34%.", "The r²SCAN+rVV10 gap changes by −7 meV when squeezed and by +7 meV when stretched, so dE/d ln V is 0.36 eV and dE/dP is −21.3 meV per GPa.", "The least direct gap changes by −7 meV when squeezed and by +6 meV when stretched, so its dE/d ln V is 0.33 eV and its dE/dP is −19.2 meV per GPa.", "A slope of under 1 eV in the volume is within the method's error, so even its sign is unsure.", "The remaining notes are on the crystal's structure and ground state.", "At its size, the gap in r²SCAN+rVV10 is typically 20 to 40% too narrow, by our tests, and can be under half the real one."]}, "run_times": {"this_property": ["r²SCAN+rVV10 relaxation in a fixed cell, 5 runs (28 atoms, 81 k-points): from 16 s (1 step) to 29 s (4 steps) on 16 vCPUs (AMD EPYC), summing to 1.8 min.", "r²SCAN+rVV10 single point with band energies, 3 runs (28 atoms, 50 k-points, bands at 13 k-points): 13 to 15 s each on 16 vCPUs (AMD EPYC), summing to 42 s.", "Together these used 40 vCPU-minutes."]}}